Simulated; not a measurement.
{"formula": "BaSn(AsO4)2", "space_group": "P-3", "property": "band gap", "method": {"name": "HSE06, without phonons or spin–orbit coupling, but for the values that name the coupling", "program": "dft", "known_error": "In our tests on crystals other than halides to which it gave 4 to 6 eV, HSE06 missed 14 measured band gaps by 0.4 eV on average, nearly always too narrow, and 28 edges of absorption by as much, either way."}, "notes": ["The change that spin–orbit coupling makes to the gap is from HSE06 made self-consistent with it."], "caution": "The crystal's structure or ground state is in some doubt; see the notes after the results.", "structure": {"cell": {"a": 5.073, "c": 7.927}, "sites": [["Ba", "1a", 0, 0, 0], ["Sn", "1b", 0, 0, 0.5], ["As", "2d", "1/3", "2/3", 0.274], ["O", "2d", "1/3", "2/3", 0.0647], ["O", "6g", 0.0359, 0.3307, 0.3392]], "relaxed_in": "r²SCAN", "starting_structure": "a calculated one from the Alexandria database"}, "values": {"band_gap_eV": 4.79, "gap_type": "indirect", "valence_top_at": "A", "conduction_bottom_at": "Γ", "least_direct_gap_eV": 5.01, "least_direct_gap_at": "Γ", "band_gap_with_spin_orbit_eV": 4.76, "least_direct_gap_with_spin_orbit_eV": 4.98}, "ground_state": {"method": "r²SCAN", "program": "dft", "energy_above_hull_meV_per_atom": 14, "band_gap_eV": 3.64, "band_gap_with_spin_orbit_eV": 3.62, "magnetic_order": "none"}, "notes_on_the_results": {"notes": ["The remaining notes are on the crystal's structure and ground state.", "The crystal lies 14 meV per atom above another structure of this formula, one from OQMD in space group C2/m."]}, "run_times": {"this_property": ["HSE06 single point with band energies (12 atoms, 36 k-points, bands at 3 k-points): 13 s on 16 vCPUs (AMD EPYC).", "HSE06 single point (12 atoms, 24 k-points): 7 s on 16 vCPUs (AMD EPYC).", "HSE06+SOC single point (12 atoms, 24 k-points): 47 s on 16 vCPUs (AMD EPYC).", "Together these used 18 vCPU-minutes."]}}